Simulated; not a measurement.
{"formula": "Sc2AgAu", "space_group": "P4/mmm", "property": "plasma frequency and Fermi velocity", "method": {"name": "r²SCAN", "program": "The DFT code and BoltzTraP2 26.3.1", "known_error": "In our tests on 28 metals, its plasma frequencies missed the measured ones by 13% in the median and were mostly too high, most of all in the magnets Fe and FeSn, at 1.7 and 2.6 times the measured."}, "notes": ["BoltzTraP2 interpolated the bands from 243 irreducible k-points. The sums over the Fermi surface are at 300 K, without spin–orbit coupling. The plasma frequency is Drude's, unscreened. All electrons are taken to have one mean free path λ, which isn't calculated. Correlations that make electrons heavier are left out."], "caution": "The crystal's structure or ground state is in some doubt; see the notes after the results.", "structure": {"cell": {"a": 3.402, "c": 6.787}, "sites": [["Sc", "2g", 0, 0, 0.2546], ["Ag", "1c", 0.5, 0.5, 0], ["Au", "1d", 0.5, 0.5, 0.5]], "relaxed_in": "r²SCAN", "starting_structure": "a calculated one from the Open Quantum Materials Database"}, "values": {"plasma_frequency_eV": 5.36, "rms_fermi_velocity_1e5_m_per_s": 5.79, "resistivity_times_mean_free_path_1e-16_ohm_m2": 10.2, "lowest_plasma_frequency_eV": 5.3, "highest_plasma_frequency_eV": 5.39, "resistivity_times_mean_free_path_along_best_axis_1e-16_ohm_m2": 10.1, "resistivity_times_mean_free_path_along_worst_axis_1e-16_ohm_m2": 10.3}, "ground_state": {"method": "r²SCAN", "program": "dft", "energy_above_hull_meV_per_atom": 23, "magnetic_order": "none"}, "notes_on_the_results": {"notes": ["The plasma frequency is 5.39 eV in the ab plane and 5.30 along c, with a root mean square of 5.36. On their own k-mesh, these sums have 0.64 states per eV and atom at the Fermi level.", "The resistivity times λ is 10.1 × 10⁻¹⁶ Ω m² in the ab plane and 10.3 along c, with a harmonic mean of 10.2.", "The remaining notes are on the crystal's structure and ground state.", "Another structure of this formula, one from the Materials Project in space group Fm-3m, lies 8 meV per atom below the crystal."]}, "run_times": {"this_property": ["r²SCAN single point with band energies, 3 runs (4 atoms, 512 k-points): from 15 s (bands at 105 k-points) to 20 s (bands at 320 k-points) on 4 vCPUs (Intel Xeon), summing to 51 s.", "BoltzTraP2, band interpolation and Boltzmann transport, 2 runs (4 atoms, 4 bands): 10 s (105 irreducible k-points) and 13 s (243 irreducible k-points) on 4 vCPUs (AMD EPYC).", "Together these used 4.9 vCPU-minutes."]}}